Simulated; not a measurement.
{"formula": "Li2C6H4O8S2·2H2O", "space_group": "P-1", "property": "point defect", "of": {"defect": "C vacancy", "site": ["C", "2i", 0.4065, 0.6729, 0.9729]}, "method": {"name": "r²SCAN+rVV10 supercell at one k-point, searched from several starting structures in PBEsol, corrected for its size, and set against HSE06's band edges", "program": "VASP 6.6.1, with our DFT code for the band edges and the permittivity, and pydefect 0.10.1 for the correction"}, "notes": ["Charges from +2 to −2 were calculated, in a supercell of 112 atoms whose images lie 10.6 Å apart. There, at one mean-value k-point, away from Γ, VASP relaxed 16 defect structures with PBEsol, and then, with r²SCAN+rVV10, the best at each charge that the defect held. A relaxation stops, often at its first step in the second functional, once it is predicted to gain under 4 meV more in the first or 8 meV in the second, and that gain is counted. One that runs out of steps may have up to 50 meV left. The size correction (after Kumagai and Oba) uses a static permittivity of 4.0 to 4.9 by axis. Of two sites it is on the one that is lowest at a charge of 0, by 1.23 eV in PBEsol. Its other charges were started only there, and on another site its levels may differ.", "Only the nearest neighbours are listed, so longer bonds may be left out.", "The remaining notes are on the crystal's structure and ground state.", "The gap in r²SCAN+rVV10 is typically 20 to 30% too narrow, by our tests."], "caution": "Some of these results are doubtful; see the notes after them.", "structure": {"cell": {"a": 4.686, "b": 7.057, "c": 8.341, "alpha": 92.62, "beta": 95.51, "gamma": 101.29}, "sites": [["Li", "2i", 0.1804, 0.3529, 0.4726], ["H", "2i", 0.0032, 0.0753, 0.2818], ["H", "2i", 0.2344, 0.9757, 0.6078], ["H", "2i", 0.3348, 0.8078, 0.9541], ["H", "2i", 0.3718, 0.7324, 0.6853], ["C", "2i", 0.4065, 0.6729, 0.9729], ["C", "2i", 0.4048, 0.5984, 0.1241], ["C", "2i", 0.5022, 0.5744, 0.8471], ["O", "2i", 0.11, 0.8623, 0.6471], ["O", "2i", 0.0796, 0.5903, 0.3586], ["O", "2i", 0.1892, 0.8893, 0.2162], ["O", "2i", 0.4387, 0.2068, 0.5987], ["O", "2i", 0.5074, 0.641, 0.6972], ["S", "2i", 0.298, 0.7291, 0.2853]], "relaxed_in": "r²SCAN+rVV10", "starting_structure": "a measured one from the Crystallography Open Database"}, "values": {"stable_charges": null, "transition_levels": null, "formation_energy_with_fermi_level_at_valence_band_top_eV": null, "formation_energy_with_fermi_level_in_mid_gap_eV": null}, "ground_state": {"method": "r²SCAN+rVV10", "program": "our DFT code", "energy_above_hull_meV_per_atom": 126, "magnetic_order": "none"}, "notes_on_the_results": {"notes": ["The band edges are HSE06's, by our DFT code, 4.2 eV apart. Aligned by the mean electrostatic potential, HSE06's valence-band top lies 0.47 eV below r²SCAN+rVV10's, and its conduction-band bottom 0.36 eV above r²SCAN+rVV10's, whose gap is 3.36 eV with the supercell's settings. Unless it is said below, a deep level stays put while those edges move, so its depth changes by that edge's shift.", "The defect's levels aren't settled, since at a charge of +2 and −1 a run didn't finish or didn't settle.", "The study goes on without counting those runs of the defect, so none of the numbers below is settled. As the Fermi level rises through the gap, the defect's charge goes from +2 to +1, then 0. (+2/+1) lies 0.25 eV above the valence-band top and 3.93 eV below the conduction-band bottom. (+1/0) lies 1.21 eV above the valence-band top and 2.97 eV below the conduction-band bottom.", "At a charge of 0, one H atom nearby moves 2.6 Å, into the empty site, and then has 1 C at 1.11 Å, and 3 atoms have between them formed 1 C–H bond of 1.11 Å and 1 C–C bond of 1.55 Å. At a charge of +1, with one unpaired electron and 81% of the atoms' spin on two C and two O, one H atom nearby moves 2.7 Å, into the empty site, and then has 1 C at 1.11 Å, and 5 atoms have between them formed 1 H–O bond of 1.04 Å, 1 C–H bond of 1.11 Å and 1 C–C bond of 1.56 Å. At a charge of +2, one H atom nearby moves 2.9 Å, into the empty site, and then has 1 C at 1.11 Å, and 7 atoms have between them formed 2 H–O bonds of 1.00 to 1.03 Å, 1 C–H bond of 1.11 Å and 1 C–C bond of 1.54 Å.", "Formation energy, not settled: 1.86 eV with the Fermi level in mid-gap (0.40 eV at the valence-band top and 1.86 eV at the conduction-band bottom), with a chemical potential, counted from the element at 0 K, of 0.00 eV for C, in equilibrium with elemental C, solid CO₂ from the Materials Project and solid H₂O from the Materials Project. By these energies the crystal can't form from H₂ and O₂ at 1000 K and 1 bar (−0.71 eV for H and −1.10 eV for O), so, of the growths that its competing phases allow, the one that needs the least of those gases is taken, whether or not it is the best. These energies put the crystal 126 meV per atom above its competing phases of other formulas, so it is taken as level with them, which narrows the chemical potentials' range or fixes them.", "At a charge of +1 the defect can capture an electron from the conduction-band bottom, which frees 2.97 eV. Its luminescence isn't settled, since its levels aren't, so these numbers are only for information. The atoms then move, by 2.8 amu^½ Å in mass-weighted distance, and give 1.29 eV to phonons, so the emission peaks at 1.68 eV. Of that relaxation, 0.29 eV is the correction for the cell's size, mostly for the ions' polarisation beyond it. The motion and its forces are only those within the cell. By the forces that set off that motion, the phonons' mean energy is 117 meV, and so the Huang–Rhys factor is 11. That makes the band 0.92 eV wide at half its height in the cold, and 0.93 eV at 300 K. The two states' parabolas cross 0.54 eV up, which is the classical barrier to capture without light. Any error in HSE06's gap passes into these energies.", "At a charge of +2 and −1 at least one starting structure didn't settle, or rearranged the whole cell, and is left out. It didn't settle on every site, so a lower one may have been missed. That near the valence-band top, and at so high a charge, (+2/+1) may not lie in the gap at all, given the error of the correction for the cell's size."], "on_the_method": {"known_error": "This sort of defect wasn't checked systematically, but donors' levels deeper than 0.1 eV were 0.4 eV from measured ones on average, and anion vacancies' 0.6 eV; formation energies were 0.5 eV off for Schottky and Frenkel pairs, nearly all in halides, and a like calculation of neutral oxygen vacancies was 0.8 eV off."}}, "run_times": {"this_property": ["Our DFT code, r²SCAN single point, 2 runs (28 atoms): 6 s (40 k-points) and 15 s (160 k-points) on 16 vCPUs (AMD EPYC).", "Our DFT code, r²SCAN single point with band energies, 2 runs (28 atoms, 40 k-points): 10 s (bands at 23 k-points) and 15 s (bands at 141 k-points) on 16 vCPUs (AMD EPYC).", "Our DFT code, HSE06 single point with band energies (28 atoms, 24 k-points, bands at 2 k-points): 47 s on 16 vCPUs (AMD EPYC).", "Our DFT code, r²SCAN single point with band energies (28 atoms, 72 k-points, bands at 4 k-points): 14 s on 16 vCPUs (Intel Xeon).", "Our DFT code, r²SCAN DFPT Γ-point phonons, permittivity and Born charges with their ground state (28 atoms, 40 k-points, further k-points of its own for the field's response): 99 s on 16 vCPUs (Intel Xeon).", "pydefect, finite-size charge corrections, 16 runs: 2 to 3 s each on 4 vCPUs, summing to 37 s.", "Its runs, timed or not, include those on the perfect crystal, and any on an element, but not those behind its hull of competing phases."]}}